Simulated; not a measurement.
{"fragment": "Sc(N(CH3)2)3", "formula": "ScC6H18N3", "covered_by": "H*, 21 in the cell, or 10.3 a nm²", "face": "Al₃Sc(111)", "about": "Part of a network of reactions for the thermal atomic layer deposition of Al3Sc on itself. The slab was cut from the crystal at rev-vdW-DF2's lattice (a = 4.094 Å), and is 7.3 Å thick, with its lowest 50% of atoms held and Al and Sc outermost. In rev-vdW-DF2 it had the lowest surface energy of 9 endings of 5 low-index faces that aren't polar, each in its smallest cell, at chemical potentials midway between those of the film's equilibria with its two neighbouring solids. In rev-vdW-DF2's tests of this slab with Cl, CO and an adatom, a finer k-mesh than the energies' moved an energy of adsorption by up to 0.03 eV (2.3%), a wider cell (where the site was the same) by 0.04 eV (2.8%), and more held layers by 0.11 eV (7.6%), where the percentages are of those energies' mean size.", "method": "Plane-wave PAW DFT in our DFT code. rev-vdW-DF2 made the structures and vibrations, from starts that learned potentials proposed, and r²SCAN+rVV10, optB88-vdW and RPBE are single points on those structures. optB88-vdW is close kin to rev-vdW-DF2, so their agreement shows little. RPBE has no dispersion, so it binds large fragments too weakly, to the slab and to each other. A star marks what is adsorbed. Energies are electronic, with no zero-point energy unless they say so. PET-MAD ran with D3 dispersion. The slab is Al84Sc28, with its lowest 56 atoms held, in a cell of 2.03 nm² by 30 Å, with a dipole correction. Its k-mesh is 2×2 shifted for structures and 2×2 shifted for energies, which are extrapolated from a Gaussian smearing of 0.2 eV. Each energy had a search for lower electronic states. rev-vdW-DF2's also tested for a magnet, and the other methods have spin only where it found one. In a bond or a structure the slab's atoms are marked (s) and the layer's (l), and z is from the slab's highest atom under the layer alone. Atoms count as bonded within 1.22 times the sum of their covalent radii plus 0.1 Å, and hollows of different stacking aren't told apart. Wavenumbers are with the slab held still, so by the reduced mass the stretch of a bond to one of its atoms is too low, by up to about half where that atom is much the lighter. The layer is held still too, so the stretch of a heavy atom's bond to one of its light atoms can be several times too low. The layer's copies are spectators, and whatever the equation names is added to them. Every structure has that same count, which stay whole on the slab but are arranged anew, and its energy is taken against the layer alone, as its own search arranged it, which needn't be the lowest way. What is added can squeeze the spectators into the rest of a small cell, which can cost more than on a wide face at this coverage. Only a metal atom that is added, bare or in a complex, may bond to spectators, and not if one of its ligands is their like. Any other bond to one counts as another species, and so as another step. Whether such a layer would form, or last at a process's temperature, isn't tested here.", "the_layer_alone_in_rev-vdW-DF2": {"copies_by_their_bonds": {"H to 2 Al and 1 Sc": 21}}, "known_errors": ["Against 9 binding energies of H, O and small molecules on Ru, Rh and Ir, derived from measurements, the mean absolute error was 0.33 eV (29% of the mean size) in rev-vdW-DF2, 0.49 (43%) in r²SCAN+rVV10, 0.33 (29%) in optB88-vdW and 0.29 (25%) in RPBE. In rev-vdW-DF2, all of them were too strong. RPBE's error is mostly that of NH₃ and two alkanes, which it binds too weakly or not at all. In rev-vdW-DF2, 7 differences between them of over 0.2 eV (0.61 on average) were 25% off, and 100% had the right sign. So rev-vdW-DF2 missed our pass mark (0.2 eV and 25%, with differences under 50% off and 85% right in sign). Trends between faces are barely tested. No measured case had a halogen, a precursor or a large ligand, or was on Mo or a compound.", "In all 26 whole reactions that were checked against tabulated enthalpies (of metal halides, carbonyls and RuO₄), all four methods put the way from the gaseous precursor to the film too far uphill, by a mean 1.6 to 1.9 eV a molecule (47% to 57% of the mean size). Their spread doesn't show this error, and how it's shared among the steps is unknown.", "That check is of clean faces. Among spectators only two values were checked, water's binding among O on Ru and CO's barrier to burning among O on Rh (with 0.44 of a layer, against the measured 0.5), and the mean absolute error was 0.18 eV (20% of the mean size) in rev-vdW-DF2, 0.33 (37%) in r²SCAN+rVV10, 0.18 (21%) in optB88-vdW and 0.27 (30%) in RPBE. These are too few for a pass.", "A lower arrangement may exist. A fragment that is no step's reactant has seldom had such a start.", "Of 161 random states and tops on covered faces, a search twice as long from another seed found one lower by over 0.1 eV for 29 (18%), by 1.12 eV at most, and only a higher one for 25. It found one for 1 of the 2 that had none.", "In 14 random cases with no spin in the narrower cells, VASP's r²SCAN+rVV10 gave the saddles' heights over their two ends within 0.008 eV of this program's on average (1.0% of their mean size), and 0.04 eV at worst."], "search": "The learned potential PET-MAD relaxed 56 starts, and then 32 changes to the lowest. The starts brought the free molecule down onto the layer or into a hole in it, or took its poses from the clean face, so a lower form may lie behind a barrier. Some were set aside, as one of the slab's atoms left its site (1 start). Another learned potential relaxed the lowest again. DFT relaxed 5 of the proposed structures.", "reaction": "Sc(N(CH3)2)3(g) → Sc(N(CH3)2)3*", "its_energy_eV": {"covered": {"rev-vdW-DF2": -2.14, "r²SCAN+rVV10": -2.2, "optB88-vdW": -2.49, "RPBE": -0.2, "range": "2.29 eV, 130% of their mean size (0.35 eV without RPBE)", "signs": "agree"}, "clean": {"rev-vdW-DF2": -2.76, "r²SCAN+rVV10": -2.94, "optB88-vdW": -2.93, "RPBE": -0.75}}, "rise_from_the_clean_face_eV": {"rev-vdW-DF2": 0.62, "r²SCAN+rVV10": 0.74, "optB88-vdW": 0.44, "RPBE": 0.55, "range": "0.30 eV, 51% of their mean size (0.30 eV without RPBE)", "signs": "agree"}, "entrance": "PET-MAD pressed the molecule through the layer onto the slab and lifted it off in several ways, and DFT relaxed only the highest point of the lowest one or two, with the height of its centre held and springs that keep its bonds from stretching far, which can raise it. A point whose layer then moved by over 0.8 Å is passed over, so the easiest way in may be lower. It lay 2.8 Å from the slab, and at -0.67 eV against the free molecule in rev-vdW-DF2. So no clear barrier over the gas was seen, but the potential may hide one further in.", "in_rev-vdW-DF2": {"bonded": "Sc to 3 Al and 2 Sc; N to 1 Sc (×2); Sc to a spectator's H", "bonded_on_the_clean_face": "Sc to 3 Al and 3 Sc; N to 1 Sc (×3)", "bonds_to_the_slab_Å": {"Sc1–Al(s)": [2.9, 3.14, 3.32], "Sc1–Sc(s)": [3.4, 3.52], "N6–Sc(s)": [2.26], "N15–Sc(s)": [2.31]}, "own_bonds_Å": {"Sc1–N6": 2.26, "C2–N6": 1.47, "N6–C7": 1.48, "Sc1–N15": 2.23, "C11–N15": 1.47, "N15–C16": 1.48, "Sc1–C20": 2.74, "Sc1–N24": 1.99, "C20–N24": 1.45, "N24–C25": 1.44}, "bader_charge_e": -0.16, "bader_charges_e": {"Sc1": 1.73, "C2": 0.31, "N6": -1.18, "C7": 0.29, "C11": 0.3, "N15": -1.19, "C16": 0.3, "C20": 0.33, "N24": -1.15, "C25": 0.37}, "work_function_eV": {"the_layer_alone": 4.1, "with_it": 3.73}, "wavenumbers_cm-1": "51 61 65 72 85 98 118 122 134 163 167 171 186 191 203 208 234 246 259 263 280 288 296 320 331 364 379 450 454 526 875 881 920 1019 1021 1040 1055 1067 1072 1087 1089 1102 1118 1120 1153 1186 1191 1225 1371 1381 1385 1385 1397 1406 1408 1411 1411 1420 1425 1434 1436 1441 1443 1456 1459 1470 2814 2830 2832 2845 2857 2859 2862 2864 2869 2882 2888 2899 2901 2907 2964 2973 2984 3002", "to_the_nearest_spectators_Å": ["Sc1–H(l) 2.13", "H9–H(l) 2.35", "H28–H(l) 2.54"], "structure_Å": "Sc1 0.00 0.00 2.47; C2 2.93 0.67 3.40; H3 2.83 1.54 2.73; H4 4.01 0.44 3.49; H5 2.58 0.97 4.41; N6 2.17 -0.48 2.88; C7 2.33 -1.60 3.83; H8 2.02 -1.31 4.85; H9 1.71 -2.46 3.52; H10 3.38 -1.93 3.90; C11 0.01 2.88 3.36; H12 0.98 2.90 2.84; H13 0.18 2.54 4.41; H14 -0.35 3.93 3.43; N15 -0.95 2.01 2.66; C16 -2.21 2.01 3.43; H17 -2.04 1.73 4.48; H18 -2.68 3.01 3.44; H19 -2.92 1.29 2.99; C20 -0.85 -0.76 4.95; H21 -1.81 -0.47 5.44; H22 -0.34 -1.49 5.62; H23 -0.22 0.15 4.96; N24 -1.03 -1.27 3.61; C25 -1.79 -2.49 3.58; H26 -1.35 -3.27 4.23; H27 -2.85 -2.34 3.91; H28 -1.81 -2.90 2.56; Sc(s) 2.71 -1.27 0.84; Sc(s) -1.40 2.53 0.45; Al(s) -1.99 -0.24 0.05; Al(s) 0.82 0.80 -0.20; Al(s) -0.02 -2.14 -0.07; H(l) 0.74 -1.65 1.34; H(l) 2.39 -3.19 1.40; H(l) -2.06 -4.84 0.94"}, "notes_on_the_results": {"doubts": ["Sc(N(CH3)2)3*, with the layer, moves an atom of the slab by about 0.95 Å, so it doesn't simply lie on the face as that was cut."]}, "run_times": ["a search for a fragment's layers with the learned potential PET-MAD (160 atoms): 3,886 s on 16 vCPUs (AMD EPYC).", "anneals by molecular dynamics, and relaxations with a learned potential, and not DFT (133 atoms): 41 s on one shared H100.", "relaxations with a learned potential, and not DFT, 2 runs (133 to 161 atoms): 2 s each on one shared H100.", "rev-vdW-DF2 relaxation of a slab in our DFT code, 10 runs (133 to 161 atoms): 80 to 1,110 s each on 16 vCPUs (AMD EPYC, Intel Xeon).", "rev-vdW-DF2 single point on a slab in our DFT code, with a search for lower electronic states, 8 runs (133 to 161 atoms): 42 to 354 s each on 16 vCPUs (AMD EPYC, Intel Xeon).", "a search for a fragment's poses with the learned potential PET-MAD (140 atoms): 2,097 s on 16 vCPUs (AMD EPYC).", "a search for a fragment's poses among spectators with the learned potential PET-MAD (161 atoms): 1,581 s on 16 vCPUs (Intel Xeon).", "r²SCAN+rVV10 single point on a slab in our DFT code, with a search for lower electronic states, 4 runs (133 to 161 atoms): 123 to 431 s each on 16 vCPUs (AMD EPYC, Intel Xeon).", "optB88-vdW single point on a slab in our DFT code, with a search for lower electronic states, 4 runs (133 to 161 atoms): 39 to 179 s each on 16 vCPUs (AMD EPYC, Intel Xeon).", "RPBE single point on a slab in our DFT code, with a search for lower electronic states, 4 runs (133 to 161 atoms): 30 to 101 s each on 16 vCPUs (AMD EPYC, Intel Xeon).", "rev-vdW-DF2 force constants of an adsorbate by finite differences in our DFT code, 5 runs (161 atoms): 752 to 3,851 s each on 16 vCPUs (AMD EPYC, Intel Xeon).", "rev-vdW-DF2 relaxation with a molecule's height held in our DFT code, with the learned potential PET-MAD choosing the steps, 2 runs (161 atoms): 588 to 606 s each on 16 vCPUs (Intel Xeon)."]}